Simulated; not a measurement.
{"formula": "Tb11Pd4In9", "space_group": "Cmmm", "property": "magnetic ground state among collinear orders", "method": {"name": "r²SCAN", "program": "our DFT code", "known_error": "On metals with no moment on V to Ni or in an f shell in our tests, it told rightly whether a magnet has a net moment or is an antiferromagnet in 4 of 7, gave moments to 7 of 18 that have no magnetic order, and made weak magnets' moments several times too large. Its competing phases and elements may have used any of our builds. Put on one zero, their energies agreed within 0.13 meV per atom in nine of ten, but about one magnetic run in fifty ended in another state."}, "notes": ["The moments are spins alone, and a site's is that within a sphere whose radius is about 0.4 of its atom's shortest bond.", "A label such as Tb3 counts that element's sites, in the structure's order.", "The polarisation is averaged over about 0.1 eV.", "Tb is calculated as trivalent, with its 4f electrons held in the core, so their moment and levels are left out. Its PAW file is pslibrary's, regenerated with an added f projector that was set by agreement with VASP."], "caution": "Some of these results are doubtful; see the notes after them.", "structure": {"cell": {"a": 14.605, "b": 21.963, "c": 3.679}, "sites": [["Tb", "2a", 0, 0, 0], ["Tb", "4g", 0.3087, 0, 0], ["Tb", "4i", 0, 0.1607, 0], ["Tb", "4i", 0, 0.3725, 0], ["Tb", "8p", 0.2431, 0.171, 0], ["Pd", "8q", 0.1526, 0.3988, 0.5], ["In", "2c", 0.5, 0, 0.5], ["In", "8q", 0.1042, 0.2629, 0.5], ["In", "8q", 0.1453, 0.0711, 0.5]], "relaxed_in": "r²SCAN", "starting_structure": "a calculated one from the Materials Project"}, "values": {"magnetic_order_without_4f_moments": "ferromagnetic", "kind_of_order_is_decided_in_this_method": false, "net_moment_without_4f_moments_μB_per_formula_unit": 0.35, "magnetisation_without_4f_moments_T": 0.007, "site_moments_without_4f_moments_μB": {"Tb3": 0.07}, "spin_polarisation_at_fermi_level_percent_without_4f_moments": 4, "list_of_orders": [{"order": "parallel spins", "energy_meV_per_magnetic_atom": 0}, {"order": "no moments", "energy_meV_per_magnetic_atom": 0.3}]}, "ground_state": {"method": "r²SCAN", "program": "our DFT code", "energy_above_hull_meV_per_atom": 0}, "notes_on_the_results": {"notes": ["By their coarse meshes of k-points, the list's energies can be several meV off.", "Its only moments lie outside the 4f shells of Tb. The real crystal's order would be set by the 4f moments, which are left out.", "The magnetic order is undecided, since the lowest states are too close to rank with confidence. One of them has no moments, and the values are for another. DFT often gives a metal weak moments, outside its 4f shells, that the real one lacks, so this one's may not be real. In the real crystal, ordered 4f spins can induce such weak moments, and set their order.", "This is the lowest state found from seven collinear starts. The list's distances and energies, per magnetic atom, are from rougher runs with fewer k-points, on the structure relaxed from parallel spins. With the full k-points, and relaxed only where that promised a gain, the best other state lies 0.4 meV per magnetic atom higher. The atoms that count as magnetic here are 2/11 of the Tb."]}}